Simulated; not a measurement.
{"formula": "CdSb2Se4", "space_group": "C2/m", "property": "refractive index and optical absorption", "method": {"name": "r²SCAN+rVV10 by independent particles, moved to HSE06's gap, without excitons, local fields, phonons or spin–orbit coupling", "program": "dft", "known_error": "In our tests on 54 crystals with direct gaps over 1.2 eV, it missed the refractive index measured below the gap by 3% on average, while Abbe numbers were about a quarter too high, and absorption near the edge was often only half the measured."}, "notes": ["Local fields would lower the index and the absorption most for light polarised perpendicular to its layers. In our tests on four layered semiconductors, that index less the one within the layers was 0.2 to 0.6 too high, so a large birefringence may be half the real one, and a small one many times too small or of the wrong sign. If p, d or f levels of Sb form a band edge, spin–orbit coupling mixes them, which can brighten a weak or forbidden transition, though not one that parity forbids, and can shrink the spread between polarisations.", "The onsets share the error of HSE06's gap. In our tests on 150 semiconductors to which it gave 1 to 4 eV, HSE06 missed the measured gap by 0.3 eV on average, and was up to about 1 eV too narrow in ionic ones.", "Coordinates of k are in the reciprocal axes of the conventional cell.", "The remaining notes are on the crystal's structure and ground state.", "Without spin–orbit coupling, a narrow gap in r²SCAN+rVV10 of a compound of Sb, Te, Hg or Tl can be too wide as well as too narrow."], "caution": "Some of these results are doubtful; see the notes after them.", "values": {"refractive_index_at_long_wavelengths": 3.46, "electronic_permittivity": 12.0, "refractive_index_at_589_nm": 4.35, "refractive_index_at_589_nm_by_polarisation": {"at 20° from a": 3.78, "at 30° from c": 4.13, "along b": 5.05}, "birefringence_at_long_wavelengths": 0.353, "birefringence_at_589_nm": 1.276, "abbe_number": null, "onset_of_direct_absorption_at_1_per_μm_eV": 1.41, "onset_above_band_gap_eV": 0.41, "onset_of_direct_absorption_at_10_per_μm_eV": 2.11, "direct_absorption_at_589_nm_per_μm": 9.3, "efficiency_of_an_ideal_solar_cell_0.5_μm_thick_by_direct_absorption_percent": 21.2}, "structure": {"cell": {"a": 13.503, "b": 4.023, "c": 7.439, "beta": 100.31}, "sites": [["Cd", "2a", 0, 0, 0], ["Sb", "4i", 0.2663, 0, 0.7567], ["Se", "4i", 0.1203, 0, 0.3531], ["Se", "4i", 0.374, 0, 0.093]], "relaxed_in": "r²SCAN+rVV10", "starting_structure": "a calculated one from the Alexandria database"}, "ground_state": {"method": "r²SCAN+rVV10", "program": "dft", "energy_above_hull_meV_per_atom": 25, "magnetic_order": "none"}, "notes_on_the_results": {"notes": ["Every transition is moved up by 0.29 eV, which makes the least direct gap 1.31 eV, as in HSE06. The band gap in HSE06 is 1.00 eV, and without phonons nothing is absorbed between the two.", "The transition across r²SCAN+rVV10's least direct gap, at a point near k = (0.26, 0, −0.42), is weak: its Kane energy 2|p|²/m is 0.69 eV, as a mean over polarisations. The first transition at that point whose mean Kane energy is 1 eV or more lies 1.32 eV higher.", "Some polarisation reaches 1 per μm at 1.32 eV, and at 1.84 eV all of them do, a spread of 0.51 eV. The first polarisation lies at 19° from c and the last along b, 90° apart.", "Up to 8 eV, the mean ε₂, smoothed by 0.1 eV, has a peak of 22 at 3.2 eV.", "Light of 589 nm lies above the direct gap, so the index there is the real part of a complex one, which we haven't tested and which can change fast with the wavelength. The mean index rises by 0.6223 from 656 to 486 nm, for an Abbe number of 5.4, which doesn't count, since the crystal absorbs at or near those wavelengths.", "Sunlight (AM1.5G) offers 48.2 mA/cm² above the band gap of 1.00 eV, of which a film 500 nm thick on a mirror, with no reflection at its front, absorbs 32.8 by direct transitions. With only the radiative loss of a perfect absorber with that gap, a film's efficiency would be 21.2%. With so indirect a gap a real film also absorbs with a phonon's help, as silicon does, and could be far more efficient."]}, "run_times": {"this_property": ["HSE06 single point with band energies (7 atoms, 80 k-points, bands at 10 k-points): 23 s on 16 vCPUs (Intel Xeon).", "r²SCAN+rVV10 single point with independent-particle optics (7 atoms, 200 k-points, 100-point k-mesh for the optics, 93 bands, k·p interpolation between the k-points): 63 s on 4 vCPUs (Intel Xeon).", "r²SCAN+rVV10 single point with independent-particle optics (7 atoms, 200 k-points, 1 k-point for the optics, 12 empty bands): 43 s on 4 vCPUs (Intel Xeon).", "Together these used 13 vCPU-minutes."]}}